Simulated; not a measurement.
{"formula": "BaSb2Se4", "space_group": "P2_1/c", "property": "point defect", "of": {"defect": "Se on Sb's site", "site": ["Sb", "4e", 0.0106, 0.5058, 0.3551]}, "method": {"name": "r²SCAN+rVV10 supercell at one k-point, searched from several starting structures in PBEsol, corrected for its size, and set against HSE06's band edges", "program": "VASP 6.6.1, with our DFT code for the band edges and the permittivity, and pydefect 0.10.1 for the correction"}, "notes": ["Charges from +1 to −1 were calculated, in a supercell of 112 atoms whose images lie 12.5 Å apart. There, at one mean-value k-point, away from Γ, VASP relaxed 13 defect structures with PBEsol, and then, with r²SCAN+rVV10, the best at each charge that the defect held. A relaxation stops, often at its first step in the second functional, once it is predicted to gain under 4 meV more in the first or 8 meV in the second, and that gain is counted. One that runs out of steps may have up to 50 meV left. The size correction (after Kumagai and Oba) uses a static permittivity of 17 to 50 by axis. Of three sites it is on the one that is lowest at a charge of +1, by 0.04 and 0.28 eV in PBEsol. Its other charges were started only there, and on another site its levels may differ. Of the four sites that Sb has, only three were calculated.", "Only the nearest neighbours are listed, so longer bonds may be left out.", "The remaining notes are on the crystal's structure and ground state.", "The gap in r²SCAN+rVV10 is typically 20 to 30% too narrow, by our tests."], "caution": "Some of these results are doubtful; see the notes after them.", "values": {"host_band_gap_eV": 1.64, "stable_charges": [1, -1], "further_charges_may_be_stable": true, "transition_levels": [{"charges": "+1/-1", "above_valence_band_eV": 0.68, "below_conduction_band_eV": 0.96}], "formation_energy_with_fermi_level_at_valence_band_top_eV": {"+1": 0.01, "-1": 1.37}, "formation_energy_with_fermi_level_in_mid_gap_eV": 0.55, "growth_for_these_energies": {"favours_the_defect": "most", "chemical_potentials_from_elements_at_0_K_eV": {"Se": 0.0, "Sb": -0.77}, "in_equilibrium_with": ["elemental Se", "solid BaSe₃ from the Materials Project"]}, "opposite_growth": {"chemical_potentials_from_elements_at_0_K_eV": {"Se": -0.61, "Sb": 0.0}, "in_equilibrium_with": ["elemental Sb", "solid Ba₃Sb₄Se₉ (structure by analogy)"], "adds_to_formation_energy_eV": 1.39}}, "structure": {"cell": {"a": 8.572, "b": 20.863, "c": 12.495, "beta": 132.21}, "sites": [["Ba", "4e", 0.1572, 0.1913, 0.1053], ["Ba", "4e", 0.3378, 0.7039, 0.8951], ["Sb", "4e", 0.0106, 0.5058, 0.3551], ["Sb", "4e", 0.1611, 0.6224, 0.1422], ["Sb", "4e", 0.3773, 0.1108, 0.882], ["Sb", "4e", 0.3956, 0.0347, 0.5936], ["Se", "4e", 0.0168, 0.0362, 0.6654], ["Se", "4e", 0.1906, 0.6454, 0.3595], ["Se", "4e", 0.2017, 0.2172, 0.8564], ["Se", "4e", 0.2321, 0.1553, 0.5717], ["Se", "4e", 0.2343, 0.5879, 0.6787], ["Se", "4e", 0.3174, 0.7301, 0.1461], ["Se", "4e", 0.3643, 0.0584, 0.0695], ["Se", "4e", 0.3978, 0.0758, 0.3967]], "relaxed_in": "r²SCAN+rVV10", "starting_structure": "a measured one from the Crystallography Open Database"}, "ground_state": {"method": "r²SCAN+rVV10", "program": "our DFT code", "energy_above_hull_meV_per_atom": 0, "magnetic_order": "none"}, "notes_on_the_results": {"notes": ["Aligned by the mean electrostatic potential, HSE06's valence-band top lies 0.21 eV below r²SCAN+rVV10's, and its conduction-band bottom 0.16 eV above r²SCAN+rVV10's, whose gap is 1.27 eV with the supercell's settings. These values leave out spin–orbit coupling, which narrows the ground state's gap by 0.07 eV. Unless it is said below, a deep level stays put while those edges move, so its depth changes by that edge's shift.", "The level (+1/−1) takes more than one electron at once, but there the charge 0 lies 0.06 eV higher with its hole self-trapped (and its self-interaction taken out), so near that a negative U isn't shown.", "At a charge of +1, it has 4 Se at 2.37 to 3.21 Å, where Sb had 4 Se at 2.56 to 3.08 Å, and lies 0.5 Å off the site. At a charge of −1, it has 2 Se at 2.34 to 2.39 Å, where Sb had 4 Se at 2.56 to 3.08 Å (of which 2 Se are now 3.28 to 3.48 Å away), and lies 0.7 Å off the site, and one Se atom has moved 0.8 Å away from the defect's site.", "The following capture's numbers are only for information, and aren't settled, since one of its two states is never stable. At a charge of 0 the defect can capture an electron from the conduction-band bottom, which frees 1.03 eV. The atoms then move, by 11.9 amu^½ Å in mass-weighted distance, and give 0.51 eV to phonons, so the emission peaks at 0.52 eV. Of that relaxation, 0.08 eV is the correction for the cell's size, mostly for the ions' polarisation beyond it. The motion and its forces are only those within the cell. By the forces that set off that motion, the phonons' mean energy is 13 meV, and so the Huang–Rhys factor is 40. That makes the band 0.19 eV wide at half its height in the cold, and 0.39 eV at 300 K. The two states' parabolas cross 0.13 eV up, which is the classical barrier to capture without light. Any error in HSE06's gap passes into these energies. This capture is at the level (0/−1), 0.62 eV above the valence-band top and 1.03 eV below the conduction-band bottom. That isn't among the levels above, since the state at a charge of 0 misses being stable by 0.06 eV where it comes nearest. In that state the hole traps itself. It is shared by two Se, which close from 3.28 to 3.05 Å and hold 32% and 16% of its orbital. Two other bonds of 2.75 to 2.80 Å, each between one Sb and one Se, lengthen by between 0.19 and 0.33 Å.", "With the Fermi level at the valence-band top, the formation energy is 0.75 eV at a charge of 0. By these runs that charge is never stable.", "With the Fermi level less than 0.27 eV below the conduction-band bottom its energy is below zero, so it would form until it had pushed the Fermi level back."], "on_the_method": {"known_error": "This sort of defect wasn't checked systematically, but donors' levels deeper than 0.1 eV were 0.4 eV from measured ones on average, and anion vacancies' 0.6 eV; formation energies were 0.5 eV off for Schottky and Frenkel pairs, nearly all in halides, and a like calculation of neutral oxygen vacancies was 0.8 eV off."}}, "run_times": {"this_property": ["Our DFT code, r²SCAN single point, 2 runs (56 atoms): 21 s (8 k-points) and 43 s (24 k-points) on 16 vCPUs (AMD EPYC).", "Our DFT code, r²SCAN single point with band energies, 6 runs (56 atoms, 8 k-points): from 32 s (bands at 11 k-points) to 1.9 min (bands at 53 k-points) on 16 vCPUs (AMD EPYC), summing to 7.0 min.", "Our DFT code, r²SCAN single point with band energies (56 atoms, 16 k-points, bands at 4 k-points): 3.2 min on 4 vCPUs (Intel Xeon).", "Our DFT code, HSE06 single point with band energies (56 atoms, 4 k-points, bands at 3 k-points): 95 min on 32 vCPUs (Intel Xeon).", "Our DFT code, r²SCAN DFPT Γ-point phonons, permittivity and Born charges with their ground state (56 atoms, 12 k-points, further k-points of its own for the field's response): 17 min on 16 vCPUs (AMD EPYC).", "Our DFT code, r²SCAN DFPT Γ-point phonons with their ground state (56 atoms, 36 k-points): 32 s on one H100 GPU.", "pydefect, finite-size charge corrections, 21 runs: 2 to 7 s each on 4 vCPUs (AMD EPYC), summing to 71 s.", "Its runs, timed or not, include those on the perfect crystal, and any on an element, but not those behind its hull of competing phases."]}}